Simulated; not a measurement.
{"formula": "Pb2ScSbO6", "space_group": "C2/c", "property": "effective masses", "method": {"name": "r²SCAN without spin–orbit coupling or phonons, as the bare bands' conductivity masses, averaged over each edge's carriers at 300 K", "program": "The DFT code and BoltzTraP2 26.3.1", "known_error": "Without spin–orbit coupling, masses in compounds of Tl, Pb, Bi, Po or At can be far off, and in our tests on two lead chalcogenides were about four times the measured ones or more."}, "notes": ["A carrier's mass is the harmonic mean over directions.", "The distance to the next band is the least at one k-point, among the states within 0.1 eV of the edge.", "Spin–orbit coupling on its heavy atoms can change the masses markedly.", "Coordinates of k are in the reciprocal axes of the conventional cell.", "The remaining notes are on the crystal's structure and ground state.", "The gap in r²SCAN is typically 20 to 30% too narrow, by our tests.", "With spin–orbit coupling a gap in r²SCAN is usually too narrow, so it needn't be nearer the real one than the gap without."], "structure": {"cell": {"a": 9.922, "b": 5.738, "c": 9.927, "beta": 109.05}, "sites": [["Pb", "8f", 0.129, 0.2243, 0.6287], ["Sc", "4e", 0, 0.2536, 0.25], ["Sb", "4c", 0.25, 0.25, 0], ["O", "8f", 0.1036, 0.2225, 0.0964], ["O", "8f", 0.141, 0.0194, 0.8575], ["O", "8f", 0.1451, 0.4932, 0.3731]], "relaxed_in": "r²SCAN", "starting_structure": "a calculated one from the Open Quantum Materials Database"}, "values": {"electron_mass_mₑ": 0.38, "electron_masses_by_direction_mₑ": {"along [10−1]": 0.26, "along b": 0.47, "along [101]": 0.52}, "electron_density_of_states_mass_mₑ": 0.39, "effective_density_of_conduction_states_at_300_K_per_cm3": 6.1e+18, "conduction_bottom_at": "zone-boundary point k = (1, 0, 0)", "distance_to_the_next_conduction_band_eV": 0.65, "hole_mass_mₑ": 1.2, "hole_masses_by_direction_mₑ": {"at 3° from [10−1]": 0.97, "along b": 1.1, "at 3° from [101]": 1.5}, "hole_density_of_states_mass_mₑ": 3.0, "effective_density_of_valence_states_at_300_K_per_cm3": 1.3e+20, "valence_top_at": "zone-boundary point k = (0.5, 0.5, −0.5)", "distance_to_the_next_valence_band_eV": 0.16}, "ground_state": {"method": "r²SCAN", "program": "dft", "energy_above_hull_meV_per_atom": 22, "magnetic_order": "none"}, "notes_on_the_results": {"notes": ["The valence band comes within 0.02 eV of its top at the zone-boundary point k = (1, 0, 0) too."]}, "run_times": {"this_property": ["r²SCAN single point with band energies, 5 runs (20 atoms, 32 k-points): from 12 s (bands at 60 k-points) to 54 s (bands at 260 k-points) on 16 vCPUs (Intel Xeon), summing to 2.0 min.", "r²SCAN single point with band energies (20 atoms, 32 k-points, bands at 26 k-points): 20 s on 4 vCPUs (Intel Xeon).", "BoltzTraP2, band interpolation and Boltzmann transport (20 atoms, 5 bands, 585 irreducible k-points): 24 s on 4 vCPUs (Intel Xeon).", "Together these used 35 vCPU-minutes."]}}